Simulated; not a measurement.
{"formula": "CaTaIr2Al", "space_group": "I-4m2", "property": "optical response and colour of a metal", "method": {"name": "r²SCAN", "program": "dft", "known_error": "In our tests on 21 metals, its reflectance near 633 nm missed the measured one by 4 percentage points in the median, but by 19 to 28 in copper, TiN and AuAl₂, and in an earlier test by 38 in VN."}, "notes": ["The spectrum is that of independent particles, without local fields or spin–orbit coupling. The free electrons' damping isn't calculated, but taken as 0.1 eV. The transitions between bands are smeared by 0.1 eV, and their lifetimes, which would smooth peaks and dips, are left out.", "A reflectance is a flat surface's at normal incidence, and the colour is that of its mirror reflection in daylight. They and ε are means over polarisations. The film is free-standing and has that mean ε, and the sunlight is AM1.5G. The sphere is far smaller than the wavelength, and a value for a range is a mean over photon energy. The dip is the lowest clear local minimum from 390 to 750 nm, and its place is only rough.", "The lowest plasmon is taken as the first energy at which ε₁ rises through zero with an ε₂ under 2, or under 5 if that zero is sharp. The strongest peak of energy loss can lie far higher. Over 8 eV ε₁ often grazes zero, so the plasmon can be many eV wide, and another zero could have counted. Its energy hasn't been tested against measurement."], "values": {"unscreened_plasma_energy_of_free_electrons_eV": 3.61, "least_unscreened_plasma_energy_over_polarisations_eV": 3.48, "polarisation_of_plasmon_and_onset": "none, as they are those of the mean ε", "lowest_plasmon_eV": 15.85, "interband_onset_eV": null, "reflectance_percent": {"450 nm": 48, "550 nm": 44, "633 nm": 44, "650 nm": 43}, "permittivity_at_633_nm": {"ε1": 4.9, "ε2": 14}, "dip_in_reflectance": {"wavelength_nm": 500, "reflectance_percent": 43}, "interband_ε2": {"0.5 eV": 62, "0.75 eV": 35, "1 eV": 25, "1.25 eV": 25, "1.5 eV": 18, "2 eV": 14, "3 eV": 13, "5 eV": 9.1}, "colour_CIELAB": {"L*": 72, "a*": 2, "b*": -3, "C*": 4}, "sunlight_absorbed_by_an_opaque_piece_percent": 48, "daylight_through_a_10_nm_film_percent": 31, "width_of_hyperbolic_range_eV": 0.0, "absorption_of_a_small_sphere_in_water_um2_per_um3": {"400 to 700 nm": 15, "700 to 1350 nm": 7.2}, "mean_interband_ε2_from_800_to_2500_nm": 30}, "structure": {"cell": {"a": 4.155, "c": 11.151}, "sites": [["Ca", "2a", 0, 0, 0], ["Ta", "2c", 0, 0.5, 0.25], ["Ir", "4e", 0, 0, 0.3835], ["Al", "2d", 0, 0.5, 0.75]], "relaxed_in": "r²SCAN", "starting_structure": "a calculated one from the Alexandria database"}, "ground_state": {"method": "r²SCAN", "program": "dft", "energy_above_hull_meV_per_atom": 5, "magnetic_order": "none"}, "notes_on_the_results": {"notes": ["The free electrons' plasma energy is 3.61 eV (3.5 across c and 3.8 along c). The mean ε₁ first rises through zero at 1.69 eV, but with an ε₂ of 14 that is too damped to count as a plasmon. The lowest zero that is sharp, or has little loss, is the plasmon at 15.85 eV.", "Up to 8 eV, the mean ε₂ of the transitions between bands has a local peak of 19 at 2.7 eV. It is already over 1 at 0.3 eV, the lowest energy that is looked at, so no onset is given. A clear window, in which it stays under 1 just above the plasmon, is looked for only where the plasmon lies under 5 eV.", "At 633 nm, depending on the polarisation, it reflects 42% across c and 47% along c, a contrast of 5 points.", "The absorption of a small sphere of it in water has no strong, clear peak between 0.5 and 5 eV, but rises to 51 μm² per μm³ by 5 eV. The sphere's plasmon needs ε₁ near −3.5 and a small ε₂.", "From 2.74 eV to 5.39 eV, ε₁ is negative for one polarisation and positive for another, and that is the widest of several such stretches. But to count as hyperbolic it has to be larger in size than ε₂ in both, and no such range is 0.05 eV wide. Within that stretch it comes nearest at 2.82 eV, where ε is 2.8 + 12i across c and −5.9 + 24i along c."]}, "run_times": {"this_property": ["r²SCAN single point with independent-particle optics (5 atoms, 800 k-points, 400-point k-mesh for the optics, 80 bands, k·p interpolation between the k-points): 55 s on 4 vCPUs (AMD EPYC)."]}}